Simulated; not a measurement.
{"formula": "Ra2HIO6", "space_group": "Cm", "property": "electric field gradients and quadrupole couplings", "method": {"name": "r²SCAN", "program": "dft", "known_error": "In our tests on 74 crystals, 83 quadrupole couplings of various elements lay typically 10% from the measured ones, and within 25% four times in five, though small ones can be far off."}, "notes": ["The gradients are for atoms at rest. Vzz is the tensor's principal value of largest size. A coupling is the size of eQVzz/h, for the isotope's tabulated quadrupole moment Q (Stone, IAEA, INDC(NDS)-0833, 2021). A site's number counts its element's sites in the structure's order.", "Spin–orbit coupling is left out, which can move the gradients at and beside I. In our tests it moved some heavy elements' by next to nothing, and Bi's in Bi₂Se₃ by over half.", "We haven't compared a gradient at Ra with measurement, so the known error doesn't cover it.", "Our tests had no ²H. Where water or a CH₃, NH₃ or NH₄ group turns, a measured coupling is an average, and can be far smaller.", "The remaining notes are on the crystal's structure and ground state.", "Nearly all the compounds of Ra from which the hull is built are copies of like elements' compounds, so a missing competing phase is likelier than usual.", "The gap in r²SCAN is typically 20 to 30% too narrow, by our tests."], "values": {"sites": {"Ra": {"Vzz_1e21_V_per_m2": 13.8, "asymmetry": 0.35}, "H": {"Vzz_1e21_V_per_m2": 4.08, "asymmetry": 0.03, "isotope": "2H", "quadrupole_coupling_size_MHz": 0.282, "highest_NQR_line_MHz": 0.214}, "I": {"Vzz_1e21_V_per_m2": 9.97, "asymmetry": 0.17, "Vzz_axis": "towards a neighbouring O", "isotope": "127I", "quadrupole_coupling_size_MHz": 166, "highest_NQR_line_MHz": 49.5}, "O1": {"Vzz_1e21_V_per_m2": 13.0, "asymmetry": 0.74, "isotope": "17O", "quadrupole_coupling_size_MHz": 8.03, "highest_NQR_line_MHz": 2.22}, "O2": {"Vzz_1e21_V_per_m2": 14.9, "asymmetry": 0.11, "isotope": "17O", "quadrupole_coupling_size_MHz": 9.23, "highest_NQR_line_MHz": 2.76}, "O3": {"Vzz_1e21_V_per_m2": 14.6, "asymmetry": 0.09, "isotope": "17O", "quadrupole_coupling_size_MHz": 9.03, "highest_NQR_line_MHz": 2.71}, "O4": {"Vzz_1e21_V_per_m2": 14.0, "asymmetry": 0.0, "isotope": "17O", "quadrupole_coupling_size_MHz": 8.65, "highest_NQR_line_MHz": 2.6}, "O5": {"Vzz_1e21_V_per_m2": 14.5, "asymmetry": 0.09, "isotope": "17O", "quadrupole_coupling_size_MHz": 8.97, "highest_NQR_line_MHz": 2.69}}}, "structure": {"cell": {"a": 8.182, "b": 8.986, "c": 5.754, "beta": 131.52}, "sites": [["Ra", "4b", 0, 0.2371, 0], ["H", "2a", 0.2299, 0, 0.6191], ["I", "2a", 0.4989, 0, 0.4927], ["O", "2a", 0.2125, 0, 0.4351], ["O", "2a", 0.2885, 0, 0.0565], ["O", "2a", 0.6596, 0, 0.9172], ["O", "2a", 0.7366, 0, 0.5243], ["O", "4b", 0.4806, 0.2079, 0.4866]], "relaxed_in": "r²SCAN", "starting_structure": "a guess, made by putting other elements into another crystal's structure, with its cell estimated from like compounds, by learned potentials and a fit to DFT's volumes"}, "ground_state": {"method": "r²SCAN", "program": "dft", "energy_above_hull_meV_per_atom": 0, "magnetic_order": "none"}, "notes_on_the_results": {"notes": ["By Löwdin's projections, I's p orbital along the axis of Vzz holds 0.85 electrons, and the two across it 0.84 each on average. These counts move charge from anions to cations, so they compare only between sites with like neighbours, and to about 0.03 electron. In our tests an imbalance of under 0.2 electron followed the gradient poorly."]}, "run_times": {"this_property": ["r²SCAN single point with electric field gradients (10 atoms, 252 k-points): 30 s on 4 vCPUs (AMD EPYC).", "r²SCAN single point (10 atoms, 252 k-points): 75 s on 4 vCPUs (Intel Xeon).", "Together these used 7.0 vCPU-minutes."]}}